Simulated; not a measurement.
{"formula": "Ag2InF5", "space_group": "Cmcm", "property": "Seebeck coefficient against doping and temperature", "of": {"carriers": "holes"}, "method": {"name": "Boltzmann equation at a constant relaxation time, on HSE06's bands with spin–orbit coupling, as our own script fitted them to its levels and r²SCAN's", "program": "The DFT code and BoltzTraP2 26.3.1", "known_error": "In our only tests with gaps over 1 eV in r²SCAN, on three oxides and TiCoSb, whose gaps reach 2.2 eV, it fell short of all 14 measured coefficients, typically by a third. Our checks add no k-points between the lines that a note describes, so a value can occasionally be off by several times what they show, above all where many bands cross near an edge, as in a supercell."}, "notes": ["Each mass is that of one parabolic band with as many holes and the same conductivity or Seebeck coefficient.", "While one sign of carrier conducts, the coefficient depends on how the relaxation time changes with energy, and not on its length. The second set of values has scattering in proportion to the density of states, which in doped crystals missed measurements by more, nearly always falling short, and sometimes had the wrong sign.", "Doping only moves the Fermi level in the static crystal's bands, which is crude at 10²¹ per cm³. Phonon drag and polarons are left out, and whether the crystal can be so doped or so heated isn't calculated.", "The remaining notes are on the crystal's structure and ground state.", "r²SCAN puts Cu's and Ag's filled d levels too high, so such a compound's gap is typically 1 to 2 eV too narrow, and can close."], "caution": "Some of these results are doubtful; see the notes after them.", "values": {"net_doping_per_cm3": [1e+18, 1e+19, 1e+20, 1e+21], "seebeck_coefficient_microvolt_per_K": {"300 K": [736, 538, 339, 140], "600 K": [776, 578, 379, 177], "900 K": [803, 605, 406, 206]}, "seebeck_coefficient_with_scattering_by_density_of_states_microvolt_per_K": {"300 K": [727, 529, 330, 129], "600 K": [764, 566, 367, 164], "900 K": [788, 590, 391, 190]}, "seebeck_coefficient_by_axis_microvolt_per_K": {"a": {"300 K": [735, 536, 338, 138], "600 K": [795, 596, 398, 202], "900 K": [870, 672, 474, 284]}, "b": {"300 K": [null, null, null, null], "600 K": [null, null, null, null], "900 K": [894, 696, 497, 300]}, "c": {"300 K": [736, 538, 339, 140], "600 K": [773, 574, 375, 172], "900 K": [791, 592, 393, 190]}}, "conductivity_over_relaxation_time_1e18_per_ohm_m_s": {"300 K": [0.0063, 0.063, 0.62, 5.9], "600 K": [0.0047, 0.047, 0.47, 4.3], "900 K": [0.0034, 0.034, 0.34, 3.1]}, "conductivity_over_relaxation_time_by_axis_1e18_per_ohm_m_s": {"a": {"300 K": [0.002, 0.02, 0.2, 1.9], "600 K": [0.0016, 0.016, 0.15, 1.4], "900 K": [0.0014, 0.013, 0.13, 1.3]}, "b": {"300 K": [null, null, null, null], "600 K": [null, null, null, null], "900 K": [0.00023, 0.0023, 0.023, 0.23]}, "c": {"300 K": [0.017, 0.17, 1.7, 16], "600 K": [0.012, 0.12, 1.2, 11], "900 K": [0.0086, 0.086, 0.86, 7.7]}}, "fermi_level_below_the_valence_band_top_eV": {"300 K": [-0.17, -0.11, -0.05, 0.02], "600 K": [-0.38, -0.27, -0.15, -0.01], "900 K": [-0.62, -0.44, -0.26, -0.07]}, "conductivity_mass_in_electron_masses": {"300 K": [4.5, 4.5, 4.5, 4.8], "600 K": [5.9, 5.9, 6.0, 6.5], "900 K": [8.3, 8.3, 8.3, 9.1]}, "seebeck_mass_in_electron_masses": {"300 K": [6.6, 6.6, 6.5, 5.5], "600 K": [4.5, 4.5, 4.4, 3.9], "900 K": [3.7, 3.7, 3.6, 3.4]}, "highest_power_factor_over_relaxation_time_1e10_W_per_m_K2_s": {"300 K": 12, "600 K": 14, "900 K": 13}, "doping_at_that_power_factor_per_cm3": {"300 K": 6e+20, "600 K": 8e+20, "900 K": 1e+21}, "seebeck_coefficient_at_that_power_factor_microvolt_per_K": {"300 K": 180, "600 K": 197, "900 K": 206}, "gap_of_these_bands_eV": 2.95}, "structure": {"cell": {"a": 4.228, "b": 12.565, "c": 10.418}, "sites": [["Ag", "8f", 0, 0.1264, 0.1054], ["In", "4c", 0, 0.827, 0.25], ["F", "4c", 0, 0.3081, 0.25], ["F", "8f", 0, 0.058, 0.6122], ["F", "8f", 0, 0.2901, 0.6091]], "relaxed_in": "r²SCAN", "starting_structure": "a calculated one from the Alexandria database"}, "ground_state": {"method": "r²SCAN", "program": "dft", "energy_above_hull_meV_per_atom": 59, "magnetic_order": "none"}, "notes_on_the_results": {"notes": ["The bands are r²SCAN's, corrected by a fit to HSE06's own levels at 36 k-points. Near the edges the fit misses a point that is left out of it by about 4 meV, on average.", "The bands have a gap of 2.95 eV, against a gap of 1.53 eV in r²SCAN with spin–orbit coupling.", "Within 0.3 eV of their top, the valence bands have maxima at the zone-boundary point k = (0.5, 0.5, 0) (one valley), at Γ (one valley, 0.28 eV lower) and at the zone-boundary point k = (0, 0, 0.5) (one valley, 0.28 eV lower). Here k is in the reciprocal axes of the conventional cell. Valleys with a barrier of under 15 meV between them count as one. Where two bands cross, the interpolation can make the crossing look like a valley.", "The sums count the calculated bands' states within 1.2 eV of the band edges, with BoltzTraP2's limit on the Fermi function's argument (fd._FD_XMAX) set to 60. For the second set, our script finds the mean squared velocity at each energy in bins of 0.005 meV, on up to eight randomly shifted k-meshes.", "BoltzTraP2 interpolated the bands from 512 k-points that symmetry leaves distinct, and misses further points near the edges by about 1 meV. The crystal's lattice planes lie up to 10.4 Å apart, so each k-point near a band edge was put on a line of 12 across the zone, at right angles to those planes. As a check, the sums were repeated with lines of half as many, and with a Fourier series that is smoother from one line to the next, each time with other random shifts. That changes the given tables of Seebeck coefficients and conductivities by 4% or less, with a coefficient's size taken as at least 86 μV/K and at most 500. The values along an axis are null wherever it conducts under 2% as well as the best, since the fit's errors of a few meV can exceed the bands' own dispersion along it.", "The values without an axis are for grains of all orientations side by side. It can conduct under 5% as well along b as it does at best, so the coefficient there is of little use.", "The highest power factor is sought among the dopings of 10¹⁷ to 10²¹ per cm³ that give the coefficient the carriers' own sign, and leave the Fermi level within 0.5 eV of the gap. At 900 K it is still rising at one of those limits.", "The remaining notes are on the crystal's structure and ground state.", "The crystal lies 59 meV per atom above another structure of this formula, one from Alexandria in space group Pnma."]}, "run_times": {"this_property": ["r²SCAN+SOC single point with band energies, 6 runs (16 atoms, 48 k-points): from 10 s (bands at 6 k-points) to 35 s (bands at 79 k-points) on 16 vCPUs (AMD EPYC), summing to 2.2 min.", "Gaussian-process model of a hybrid's correction to the bands, 3 runs: 2 to 3 s each on 4 vCPUs (Intel Xeon), summing to 7 s.", "HSE06+SOC single point with band energies, 2 runs (16 atoms, 12 k-points, light settings): 1.7 min (bands at 12 k-points) and 2.3 min (bands at 18 k-points) on 16 vCPUs (AMD EPYC).", "r²SCAN+SOC single point with band energies, 4 runs (16 atoms, 48 k-points, bands at 77 k-points): 31 s to 1.9 min each on 16 vCPUs (Intel Xeon), summing to 3.5 min.", "BoltzTraP2, band interpolation and Boltzmann transport, 3 runs (16 atoms, 17 bands): from 24 s (512 irreducible k-points) to 30 s (289 irreducible k-points) on 4 vCPUs (AMD EPYC), summing to 81 s.", "BoltzTraP2, band interpolation and search for valleys (16 atoms, 17 bands, 210 irreducible k-points): 4 s on 4 vCPUs (AMD EPYC).", "Together these used 2.7 vCPU-hours."]}}